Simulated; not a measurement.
{"subject": "Diffusion of Mg along the coincidence interface of Ru(0001) with Si-terminated 3C-SiC(111)", "series": ["Solutes and the host's own atoms diffusing along the coincidence interface of Ru(0001) with Si-terminated 3C-SiC(111), in which the moving element changes", "Diffusion of Mg along interfaces of Ru (hcp), in which the liner or cap changes"], "method": "Plane-wave PAW r²SCAN, at a cutoff of 450 eV, with no spin–orbit coupling, zero-point energy, tunnelling or entropy. The periodic cell has 156 sites and one defect, 9.4 Å from its images. Its size is fixed, as are the atoms at its second interface, 14.8 Å away through the Ru and 10.3 Å on the other side. The perfect crystal's cell has 96 sites, and meshes that are about as dense. A learned potential proposed the defect's forms and the hops between them, some of several atoms at once, from 4.5 Å into the Ru, where heights are negative, to 1.0 Å beyond the interface. The guest wasn't tried on the sites of the SiC or inside that, where it may lie lower. An optimiser of ours then relaxed on r²SCAN's forces the forms that might be lowest, and the forms and saddles of the lowest routes, aiming at 0.03 eV/Å, on 6 k-points and with a Gaussian smearing of 0.25 eV. Those runs had no spin. It passed by those of the host's hops that the potential, corrected by the case's DFT results, put about 0.3 eV or more under their route's top. Hops in which atoms pass from site to site in a ring round the cell were left out. Each relaxed hop was traced from end to end, in steps that move no atom by more than about 1 Å, so a short one may have no points but its ends and its top. No frequencies were calculated. Each energy is a single point on 31 k-points, with a search for lower electronic states, extrapolated from a smearing of 0.15 eV. There the program solves a few k-points and interpolates to the rest, and the search's trials take a coarser mesh. The other methods are such single points on r²SCAN's deciding structures, on 31 k-points, scaled to their own volume of Ru: PBEsol (390 eV, lengths × 0.9954) and RPBE (390 eV, lengths × 1.0116). Lengths, charges and moments are r²SCAN's. A route is a chain of hops that carries Mg on without end, at least partly along the named direction, and its migration barrier is its highest point over that defect's lowest form. A guest and its vacancy or extra atom travel together, within about half the cell's width, so routes on which they part are left out. Each activation energy counts from the lowest state in its own cell, so where the interface binds the mover it can have a higher one than the crystal and still carry more. An activation energy adds the cost of forming that defect from the lowest state of Mg in the same cell, with the host's atoms taken from or given to the perfect crystal.", "known_errors": "In random cases without a gap, a second search, twice as hard and on another potential, changed the easiest direction's value by 0.03 eV on average (2% of the mean value), and by over 0.1 eV in 4 of 32, and the other direction's by 0.02 eV on average (1% of the mean value), and by over 0.1 eV in 3 of 32. In tests, mostly of metals' grain boundaries, a new search in a cell of about twice the area changed the easiest direction's value by 0.15 eV on average (8% of the mean value), and by over 0.1 eV in 7 of 12, and the other direction's by 0.13 eV on average (6% of the mean value), and by over 0.1 eV in 3 of 11. One ordered boundary or interface at 0 K isn't a real one, which is more disordered and has many routes.", "lab_check": "This sort missed its lab check, of activation energies along wires' interfaces. Differences between liners or caps were off by 0.39 eV, or 128% of their measured size. Real liners and caps are often amorphous, and ours are crystals.", "clean_interface": {"method": "r²SCAN", "surface_cells_of_wire_and_partner": [4, 3], "angle_between_their_shortest_lattice_vectors_deg": 30.0, "wire_strain_percent": 0, "partner_principal_strains_percent": [1.4, 1.4], "wire_thickness_A": 14.8, "partner_thickness_A": 10.3, "wire_atoms_in_a_full_layer": 12, "wire_atoms_added_at_the_interface": 0, "wires_outer_layers": [{"atoms": 12, "spacing_from_the_partners_first_layer_A": 2.27}], "pairs_across_the_interface": {"Ru-C": {"shortest_A": 2.71}, "Ru-Si": {"shortest_A": 2.44, "within_3.08_A": {"pairs_per_nm2": 23.7, "mean_A": 2.65}}}, "work_of_separation_J_m2": 4.11, "work_of_parting_one_layer_within_the_wire_J_m2": 5.15, "found_by": "learned potentials' searches over translations and the number of the wire's atoms, with the lowest forms relaxed in r²SCAN. The orientation and termination were chosen, and the interface was kept sharp."}, "in_the_perfect_crystal": [{"defect": "Mg on a site", "searched": {"PET-MAD": {"starts": 5, "forms": 1}, "r²SCAN": {"forms": 1}}, "forms": [{"form": "A", "Mg": {"neighbours_A": {"Ru": [2.69, 2.69, 2.69, 2.69, 2.69, 2.69, 2.74, 2.74, 2.74, 2.74, 2.74, 2.74]}, "next_atom_beyond_those_A": 3.77, "Voronoi_volume_A3": 14.1, "from_the_nearest_Ru_site_A": 0.0, "Bader_charge_e": 1.6}, "over_the_lowest_form_eV": {"r²SCAN": 0.0}}], "lowest_form_over_the_lowest_state_of_Mg_here_eV": {"r²SCAN": 0.0, "PBEsol": 0.0, "RPBE": 0.0}}, {"defect": "Mg in place of Ru, with one Ru vacancy", "searched": {"PET-MAD": {"starts": 40, "forms": 9, "paths": 32}, "r²SCAN": {"forms": 5, "paths": 3, "further_tops_looked_at": 1}}, "forms": [{"form": "A", "Mg": {"neighbours_A": {"Ru": [2.64, 2.65, 2.68, 2.68, 2.73, 2.73, 2.73, 2.78, 2.79, 2.8, 2.81]}, "next_atom_beyond_those_A": 3.66, "Voronoi_volume_A3": 15.7, "from_the_nearest_Ru_site_A": 0.15, "Bader_charge_e": 1.59}, "emptiest_Ru_site_before_it_was_emptied": {"neighbours_A": {"Ru": [2.64, 2.64, 2.64, 2.64, 2.64, 2.64, 2.7, 2.7, 2.7, 2.7, 2.7, 2.7]}, "next_atom_beyond_those_A": 3.78, "Voronoi_volume_A3": 13.5}, "nearest_atom_to_that_site_now_A": 2.5, "Mg_to_that_A": 2.5, "over_the_lowest_form_eV": {"r²SCAN": 0.0}}, {"form": "B", "Mg": {"neighbours_A": {"Ru": [2.66, 2.66, 2.68, 2.68, 2.69, 2.72, 2.74, 2.74, 2.78, 2.79, 2.87]}, "next_atom_beyond_those_A": 3.66, "Voronoi_volume_A3": 15.6, "from_the_nearest_Ru_site_A": 0.12, "Bader_charge_e": 1.58}, "emptiest_Ru_site_before_it_was_emptied": {"neighbours_A": {"Ru": [2.64, 2.64, 2.64, 2.64, 2.64, 2.64, 2.7, 2.7, 2.7, 2.7, 2.7, 2.7]}, "next_atom_beyond_those_A": 3.78, "Voronoi_volume_A3": 13.5}, "nearest_atom_to_that_site_now_A": 2.59, "Mg_to_that_A": 2.59, "over_the_lowest_form_eV": {"r²SCAN": 0.07}}, {"form": "C", "Mg": {"neighbours_A": {"Ru": [2.69, 2.69, 2.69, 2.69, 2.69, 2.69, 2.73, 2.74, 2.74, 2.74, 2.74, 2.75]}, "next_atom_beyond_those_A": 3.76, "Voronoi_volume_A3": 14.1, "from_the_nearest_Ru_site_A": 0.0, "Bader_charge_e": 1.59}, "emptiest_Ru_site_before_it_was_emptied": {"neighbours_A": {"Ru": [2.64, 2.64, 2.64, 2.64, 2.64, 2.64, 2.7, 2.7, 2.7, 2.7, 2.7, 2.7]}, "next_atom_beyond_those_A": 3.78, "Voronoi_volume_A3": 13.5}, "nearest_atom_to_that_site_now_A": 2.61, "Mg_to_that_A": 4.68, "over_the_lowest_form_eV": {"r²SCAN": 0.22}}], "lowest_form_over_the_lowest_state_of_Mg_here_eV": {"r²SCAN": 2.55, "PBEsol": 2.73, "RPBE": 2.38}, "main_hops": [{"hop": 1, "between_forms": ["B", "B"], "atoms_that_move_A": [["Mg", 2.47]], "Mg_at_the_top": {"neighbours_A": {"Ru": [2.43, 2.48, 2.49, 2.56, 2.89, 2.89, 2.89, 2.89]}, "next_atom_beyond_those_A": 3.48, "Voronoi_volume_A3": 17.4, "Bader_charge_e": 1.58}, "top_over_its_two_ends_eV": {"r²SCAN": [0.76, 0.76]}, "top_over_the_lowest_form_eV": {"r²SCAN": 0.83}}, {"hop": 2, "between_forms": ["B", "B"], "atoms_that_move_A": [["Ru", 2.77]], "Ru_at_the_top": {"neighbours_A": {"Ru": [2.37, 2.45, 2.45, 2.82, 2.82, 2.82, 2.82], "Mg": [2.58]}, "next_atom_beyond_those_A": 3.48, "Voronoi_volume_A3": 16.9, "Bader_charge_e": -0.11}, "top_over_its_two_ends_eV": {"r²SCAN": [2.22, 2.22]}, "top_over_the_lowest_form_eV": {"r²SCAN": 2.3}}, {"hop": 3, "between_forms": ["B", "C"], "atoms_that_move_A": [["Ru", 2.62]], "Ru_at_the_top": {"neighbours_A": {"Ru": [2.4, 2.44, 2.44, 2.53, 2.81, 2.81, 2.83, 2.83]}, "next_atom_beyond_those_A": 3.47, "Voronoi_volume_A3": 16.8, "Bader_charge_e": 0.06}, "top_over_its_two_ends_eV": {"r²SCAN": [2.27, 2.12]}, "top_over_the_lowest_form_eV": {"r²SCAN": 2.34}}], "lowest_route_in_any_direction": {"hops_in_a_repeat": 5, "repeat_A": 2.7, "highest_hop": 3, "migration_barrier_eV": {"r²SCAN": 2.34, "PBEsol": 2.43, "RPBE": 2.16}}}, {"defect": "Mg as an interstitial, or on a site beside an interstitial Ru atom", "not_calculated": "The learned potential put this defect's forms, and any routes that it found, over 1 eV above another's."}], "at_the_interface": [{"defect": "Mg on a site", "searched": {"PET-OMAD": {"starts": 20, "forms": 4}, "r²SCAN": {"forms": 1}}, "forms": [{"form": "A", "Mg": {"height_A": -0.86, "neighbours_A": {"C": [2.55], "Ru": [2.69, 2.69, 2.69, 2.8, 2.8, 2.8, 2.88, 2.88, 2.88], "Si": [2.76, 2.77, 2.77]}, "next_atom_beyond_those_A": 3.9, "Voronoi_volume_A3": 14.8, "from_the_nearest_Ru_site_A": 0.17, "Bader_charge_e": 1.61}, "over_the_lowest_form_eV": {"r²SCAN": 0.0}}], "lowest_form_over_the_lowest_state_of_Mg_here_eV": {"r²SCAN": 0.0, "PBEsol": 0.0, "RPBE": 0.0}}, {"defect": "Mg in place of Ru, with one Ru vacancy", "searched": {"PET-OMAD": {"starts": 88, "forms": 58, "paths": 181}, "r²SCAN": {"forms": 9, "paths": 8}}, "forms": [{"form": "A", "Mg": {"height_A": -0.87, "neighbours_A": {"C": [2.56], "Ru": [2.68, 2.68, 2.69, 2.78, 2.78, 2.79, 2.86, 2.87, 2.88], "Si": [2.75, 2.77, 2.77]}, "next_atom_beyond_those_A": 3.87, "Voronoi_volume_A3": 14.7, "from_the_nearest_Ru_site_A": 0.16, "Bader_charge_e": 1.61}, "emptiest_Ru_site_before_it_was_emptied": {"height_A": -1.17, "neighbours_A": {"Si": [2.44], "Ru": [2.56, 2.59, 2.61, 2.67, 2.69, 2.69, 2.72, 2.72, 2.75]}, "next_atom_beyond_those_A": 3.34, "Voronoi_volume_A3": 14.2}, "nearest_atom_to_that_site_now_A": 2.45, "Mg_to_that_A": 4.69, "over_the_lowest_form_eV": {"r²SCAN": 0.0}}, {"form": "B", "Mg": {"height_A": -0.89, "neighbours_A": {"C": [2.56], "Ru": [2.7, 2.71, 2.78, 2.82, 2.82, 2.83, 2.83, 2.87], "Si": [2.76, 2.77, 2.77]}, "next_atom_beyond_those_A": 3.82, "Voronoi_volume_A3": 16.3, "from_the_nearest_Ru_site_A": 0.15, "Bader_charge_e": 1.61}, "emptiest_Ru_site_before_it_was_emptied": {"height_A": -1.17, "neighbours_A": {"Si": [2.44], "Ru": [2.56, 2.59, 2.61, 2.67, 2.69, 2.69, 2.72, 2.72, 2.75]}, "next_atom_beyond_those_A": 3.34, "Voronoi_volume_A3": 14.2}, "nearest_atom_to_that_site_now_A": 2.44, "Mg_to_that_A": 2.73, "over_the_lowest_form_eV": {"r²SCAN": 0.1}}, {"form": "C", "Mg": {"height_A": -1.09, "neighbours_A": {"Si": [2.6, 3.04], "Ru": [2.62, 2.64, 2.7, 2.76, 2.77, 2.77, 2.78, 2.96], "C": [3.12]}, "next_atom_beyond_those_A": 3.28, "Voronoi_volume_A3": 16.4, "from_the_nearest_Ru_site_A": 0.28, "Bader_charge_e": 1.57}, "emptiest_Ru_site_before_it_was_emptied": {"height_A": -1.17, "neighbours_A": {"Si": [2.44], "Ru": [2.56, 2.59, 2.61, 2.67, 2.69, 2.69, 2.72, 2.72, 2.75]}, "next_atom_beyond_those_A": 3.34, "Voronoi_volume_A3": 14.2}, "nearest_atom_to_that_site_now_A": 2.43, "Mg_to_that_A": 2.47, "over_the_lowest_form_eV": {"r²SCAN": 0.45}}, {"form": "D", "Mg": {"height_A": -1.11, "neighbours_A": {"Si": [2.57], "Ru": [2.64, 2.67, 2.7, 2.73, 2.74, 2.75, 2.8, 2.81]}, "next_atom_beyond_those_A": 3.23, "Voronoi_volume_A3": 16.5, "from_the_nearest_Ru_site_A": 0.1, "Bader_charge_e": 1.57}, "emptiest_Ru_site_before_it_was_emptied": {"height_A": -1.17, "neighbours_A": {"Si": [2.44], "Ru": [2.56, 2.59, 2.61, 2.67, 2.69, 2.69, 2.72, 2.72, 2.75]}, "next_atom_beyond_those_A": 3.34, "Voronoi_volume_A3": 14.2}, "nearest_atom_to_that_site_now_A": 2.4, "Mg_to_that_A": 2.73, "over_the_lowest_form_eV": {"r²SCAN": 0.51}}, {"form": "E", "Mg": {"height_A": -1.08, "neighbours_A": {"Si": [2.61, 3.14, 3.18], "Ru": [2.67, 2.69, 2.71, 2.71, 2.72, 2.75, 2.8, 2.81, 2.82], "C": [3.26, 3.31]}, "next_atom_beyond_those_A": 3.7, "Voronoi_volume_A3": 15.3, "from_the_nearest_Ru_site_A": 0.2, "Bader_charge_e": 1.59}, "emptiest_Ru_site_before_it_was_emptied": {"height_A": -1.17, "neighbours_A": {"Si": [2.44], "Ru": [2.56, 2.59, 2.61, 2.67, 2.69, 2.69, 2.72, 2.72, 2.75]}, "next_atom_beyond_those_A": 3.34, "Voronoi_volume_A3": 14.2}, "nearest_atom_to_that_site_now_A": 2.44, "Mg_to_that_A": 5.24, "over_the_lowest_form_eV": {"r²SCAN": 0.79}}], "lowest_form_over_the_lowest_state_of_Mg_here_eV": {"r²SCAN": 1.87, "PBEsol": 2.03, "RPBE": 1.79}, "main_hops": [{"hop": 1, "between_forms": ["C", "D"], "atoms_that_move_A": [["Mg", 2.48]], "Mg_at_the_top": {"height_A": -1.0, "neighbours_A": {"Ru": [2.45, 2.53, 2.58, 2.84, 3.0], "Si": [2.56, 3.0, 3.06], "C": [2.75]}, "next_atom_beyond_those_A": 3.33, "Voronoi_volume_A3": 17.9, "Bader_charge_e": 1.57}, "top_over_its_two_ends_eV": {"r²SCAN": [0.54, 0.48]}, "top_over_the_lowest_form_eV": {"r²SCAN": 0.99}}, {"hop": 2, "between_forms": ["D", "E"], "atoms_that_move_A": [["Ru", 2.61]], "Ru_at_the_top": {"height_A": -0.74, "neighbours_A": {"Si": [2.3, 2.74, 2.93], "Ru": [2.44, 2.58, 2.6], "C": [2.51]}, "next_atom_beyond_those_A": 3.07, "Voronoi_volume_A3": 17.0, "Bader_charge_e": -0.28, "moment_muB": 0.06}, "top_over_its_two_ends_eV": {"r²SCAN": [1.71, 1.42]}, "top_over_the_lowest_form_eV": {"r²SCAN": 2.21}}], "lowest_route_along_[2-1-10]": {"hops_in_a_repeat": 16, "repeat_A": {"[2-1-10]": 2.7, "[01-10]": 4.69}, "highest_hop": 2, "migration_barrier_eV": {"r²SCAN": 2.21, "PBEsol": 2.09, "RPBE": 2.06}}, "lowest_route_along_[01-10]": {"hops_in_a_repeat": 16, "repeat_A": {"[2-1-10]": 2.7, "[01-10]": 4.69}, "highest_hop": 2, "migration_barrier_eV": {"r²SCAN": 2.21, "PBEsol": 2.09, "RPBE": 2.06}}}, {"defect": "Mg as an interstitial, or on a site beside an interstitial Ru atom", "searched": {"PET-OMAD": {"starts": 124, "forms": 66, "paths": 1414}, "r²SCAN": {"forms": 5, "paths": 8, "further_tops_looked_at": 3}}, "forms": [{"form": "A", "Mg": {"height_A": -0.86, "neighbours_A": {"C": [2.55], "Ru": [2.67, 2.71, 2.73, 2.8, 2.8, 2.82, 2.88, 2.89, 2.91], "Si": [2.75, 2.75, 2.85]}, "next_atom_beyond_those_A": 3.86, "Voronoi_volume_A3": 15.0, "from_the_nearest_Ru_site_A": 0.17, "Bader_charge_e": 1.62}, "Ru_atom_farthest_off_a_site": {"height_A": 0.66, "neighbours_A": {"C": [2.21, 2.21, 2.26], "Si": [2.23, 2.27, 2.27], "Ru": [2.35, 2.6]}, "next_atom_beyond_those_A": 2.93, "Voronoi_volume_A3": 10.9, "from_the_nearest_Ru_site_A": 2.13}, "Mg_to_that_A": 5.04, "host_atoms_well_off_their_sites": 3, "over_the_lowest_form_eV": {"r²SCAN": 0.0}}, {"form": "B", "Mg": {"height_A": 1.02, "neighbours_A": {"C": [1.97, 2.02, 2.28], "Si": [2.21, 2.27, 2.36]}, "next_atom_beyond_those_A": 2.58, "Voronoi_volume_A3": 11.0, "from_the_nearest_Ru_site_A": 2.48, "Bader_charge_e": 1.61}, "host_atoms_well_off_their_sites": 1, "over_the_lowest_form_eV": {"r²SCAN": 1.33}}, {"form": "C", "Mg": {"height_A": 0.48, "neighbours_A": {"C": [2.11, 2.3, 2.31], "Si": [2.19, 2.2, 2.22], "Ru": [2.29, 2.47]}, "next_atom_beyond_those_A": 2.81, "Voronoi_volume_A3": 10.3, "from_the_nearest_Ru_site_A": 2.0, "Bader_charge_e": 1.59}, "over_the_lowest_form_eV": {"r²SCAN": 1.6}}], "lowest_form_over_the_lowest_state_of_Mg_here_eV": {"r²SCAN": 3.14, "PBEsol": 3.16, "RPBE": 2.84}, "main_hops": [{"hop": 1, "between_forms": ["B", "C"], "atoms_that_move_A": [["Mg", 3.11], ["Si", 1.1]], "Mg_at_the_top": {"height_A": 0.72, "neighbours_A": {"C": [2.01, 2.17, 2.47], "Si": [2.26, 2.3, 2.32], "Ru": [2.47, 2.52]}, "next_atom_beyond_those_A": 2.79, "Voronoi_volume_A3": 11.2, "Bader_charge_e": 1.6}, "top_over_its_two_ends_eV": {"r²SCAN": [0.53, 0.26]}, "top_over_the_lowest_form_eV": {"r²SCAN": 1.86}}], "lowest_route_along_[2-1-10]": {"hops_in_a_repeat": 4, "repeat_A": {"[2-1-10]": 2.7, "[01-10]": 4.68}, "highest_hop": 1, "migration_barrier_eV": {"r²SCAN": 1.86, "PBEsol": 1.73, "RPBE": 1.83}}, "lowest_route_along_[01-10]": {"hops_in_a_repeat": 4, "repeat_A": {"[2-1-10]": 2.7, "[01-10]": 4.68}, "highest_hop": 1, "migration_barrier_eV": {"r²SCAN": 1.86, "PBEsol": 1.73, "RPBE": 1.83}}}], "result": {"in the perfect crystal": {"carried_in_r²SCAN_by": "Mg in place of Ru, with one Ru vacancy", "activation_energy_eV": {"r²SCAN": 4.9, "PBEsol": 5.16, "RPBE": 4.54}}, "along [2-1-10]": {"carried_in_r²SCAN_by": "Mg in place of Ru, with one Ru vacancy", "activation_energy_eV": {"r²SCAN": 4.09, "PBEsol": 4.11, "RPBE": 3.85}}, "along [01-10]": {"carried_in_r²SCAN_by": "Mg in place of Ru, with one Ru vacancy", "activation_energy_eV": {"r²SCAN": 4.09, "PBEsol": 4.11, "RPBE": 3.85}}, "segregation_energy_eV_negative_if_bound": {"r²SCAN": -1.19, "PBEsol": -1.16, "RPBE": -1.11}, "easiest_top_over_the_lowest_state_in_the_perfect_crystal_eV": {"r²SCAN": 2.9, "PBEsol": 2.95, "RPBE": 2.73}, "easiest_direction_less_the_perfect_crystal_eV": {"r²SCAN": -0.81, "PBEsol": -1.05, "RPBE": -0.69}, "agreement": "The methods agree on the sign. In r²SCAN, PBEsol and RPBE the activation energy is lower along the interface. They span 0.36 eV, or 34% of the largest.", "with_the_segregation_energy_counted": {"about": "That difference plus the segregation energy is the change in the activation energy of the flux of Mg, while it's dilute and in equilibrium with the perfect crystal. A strongly bound one soon fills its sites, and then gains less.", "easiest_direction_less_the_perfect_crystal_eV": {"r²SCAN": -2.0, "PBEsol": -2.21, "RPBE": -1.8}, "agreement": "The methods agree on the sign. In r²SCAN, PBEsol and RPBE that flux has a lower activation energy along the interface. They span 0.41 eV, or 19% of the largest."}, "log10_rates": {"about": "The common logarithm of (kT/h) exp(−E/kT), per second, with that activation energy as E. The prefactor is assumed, and entropies and correlation are left out, so it may be off by a few powers of ten.", "at_100_C": {"easiest direction": {"r²SCAN": -42.3, "PBEsol": -42.6, "RPBE": -39.1, "spread": 3.5}, "perfect crystal": {"r²SCAN": -53.3, "PBEsol": -56.8, "RPBE": -48.4, "spread": 8.4}}, "at_400_C": {"easiest direction": {"r²SCAN": -17.5, "PBEsol": -17.6, "RPBE": -15.7, "spread": 1.9}, "perfect crystal": {"r²SCAN": -23.5, "PBEsol": -25.5, "RPBE": -20.8, "spread": 4.7}}}}, "structures": {"of": "Mg in place of Ru, with one Ru vacancy, at the interface, relaxed in r²SCAN", "cell_A": [[8.1126, 4.6838, 0.0], [-8.1126, 4.6838, 0.0], [0.0, 0.0, 25.0647]], "interface_at_z_A": 12.53, "symbols": "Si Si Si C C C Si Si Si C C C Si Si Si C C C Ru Ru Ru Ru Ru Ru Ru Ru Ru Ru Ru Ru Si Si Si C C C Si Si Si C C C Si Si Si C C C Si Si Si C C C Si Si Si C C C Si Si Si C C C Si Si Si C C C Si Si Si C C C Si Si Si C C C Ru Ru Ru Ru Ru Ru Ru Ru Ru Ru Ru Ru Ru Ru Ru Ru Ru Ru Ru Ru Ru Ru Ru Ru Ru Ru Ru Ru Ru Ru Ru Ru Ru Ru Ru Ru Ru Ru Ru Ru Ru Ru Ru Ru Ru Ru Ru Ru Ru Ru Ru Ru Ru Ru Ru Ru Ru Ru Ru Ru Ru Ru Ru Ru Ru Ru Ru Ru Ru Ru Mg", "lowest_form_A": [[2.74, 1.61, 21.24], [0.05, 0.05, 21.24], [0.04, 3.16, 21.24], [-1.76, 3.17, 21.89], [0.94, 1.61, 21.71], [3.65, 0.05, 21.92], [0.03, 6.3, 21.24], [-2.66, 4.74, 21.24], [-2.66, 7.84, 21.24], [-4.46, 7.85, 21.89], [-1.76, 6.29, 21.71], [0.94, 4.73, 21.92], [5.44, 6.3, 21.24], [2.75, 4.74, 21.24], [2.75, 7.84, 21.24], [0.94, 7.85, 21.89], [3.65, 6.29, 21.71], [6.35, 4.73, 21.92], [-0.41, 3.94, 23.75], [0.94, 1.61, 23.8], [3.64, 1.61, 23.75], [2.3, 3.95, 23.75], [-3.11, 8.63, 23.75], [-1.76, 6.29, 23.8], [0.94, 6.29, 23.75], [-0.4, 8.64, 23.75], [2.3, 8.63, 23.75], [3.65, 6.29, 23.8], [6.34, 6.29, 23.75], [5.0, 8.64, 23.75], [2.83, 1.57, 13.68], [-2.68, 4.64, 13.68], [0.0, 3.23, 13.69], [-1.76, 3.14, 14.38], [0.95, 1.59, 14.22], [3.66, 0.02, 14.39], [3.65, 0.03, 16.24], [-1.76, 3.15, 16.24], [0.95, 1.59, 16.16], [-0.84, 1.58, 16.82], [1.84, 0.04, 16.83], [1.86, 3.14, 16.82], [1.85, 3.15, 18.71], [-0.85, 1.59, 18.71], [1.84, 0.04, 18.72], [0.03, 0.02, 19.34], [0.04, 3.17, 19.33], [2.77, 1.6, 19.34], [0.12, 6.26, 13.67], [-5.39, 9.36, 13.64], [-2.63, 7.8, 13.62], [-4.42, 7.84, 14.3], [-1.73, 6.23, 14.23], [0.97, 4.71, 14.39], [0.96, 4.71, 16.24], [-4.44, 7.84, 16.2], [-1.75, 6.26, 16.18], [-3.54, 6.28, 16.82], [-0.86, 4.72, 16.83], [-0.86, 7.82, 16.82], [-0.86, 7.84, 18.72], [-3.55, 6.28, 18.72], [-0.86, 4.73, 18.72], [-2.67, 4.71, 19.33], [-2.67, 7.86, 19.33], [0.06, 6.28, 19.34], [5.51, 6.27, 13.65], [0.02, 9.33, 13.68], [2.73, 7.89, 13.66], [0.95, 7.83, 14.38], [3.66, 6.28, 14.21], [6.34, 4.68, 14.32], [6.35, 4.7, 16.21], [0.95, 7.84, 16.23], [3.65, 6.28, 16.17], [1.87, 6.28, 16.83], [4.55, 4.73, 16.82], [4.55, 7.82, 16.84], [4.55, 7.83, 18.72], [1.86, 6.28, 18.72], [4.55, 4.73, 18.71], [2.74, 4.71, 19.33], [2.74, 7.86, 19.34], [5.47, 6.28, 19.33], [0.94, 0.04, 0.77], [-0.42, 2.4, 0.77], [2.3, 2.4, 0.77], [3.64, 0.05, 0.78], [-0.41, 3.96, 2.9], [0.94, 1.62, 2.93], [3.64, 1.62, 2.89], [2.29, 3.96, 2.89], [-0.42, 2.42, 5.04], [0.93, 0.06, 5.04], [3.64, 0.06, 5.06], [2.29, 2.41, 5.05], [0.93, 1.63, 7.18], [-0.43, 3.99, 7.18], [2.28, 3.98, 7.17], [3.65, 1.64, 7.18], [-0.4, 2.42, 9.25], [0.91, 0.09, 9.25], [3.62, 0.11, 9.32], [2.29, 2.41, 9.24], [-0.42, 3.93, 11.38], [2.34, 4.02, 11.32], [3.6, 1.67, 11.38], [-1.76, 4.72, 0.77], [-3.13, 7.08, 0.76], [-0.4, 7.09, 0.77], [0.94, 4.74, 0.78], [-3.12, 8.64, 2.91], [-1.77, 6.31, 2.91], [0.94, 6.3, 2.9], [-0.41, 8.65, 2.89], [-3.12, 7.09, 5.03], [-1.77, 4.75, 5.04], [0.93, 4.75, 5.07], [-0.42, 7.09, 5.05], [-1.78, 6.32, 7.2], [-3.13, 8.67, 7.2], [-0.43, 8.65, 7.17], [0.93, 6.32, 7.2], [-3.1, 7.15, 9.31], [-1.8, 4.78, 9.3], [0.91, 4.75, 9.31], [-0.46, 7.1, 9.32], [-1.8, 6.38, 11.62], [-0.46, 8.72, 11.38], [0.88, 6.32, 11.36], [3.65, 4.72, 0.76], [2.28, 7.08, 0.77], [5.0, 7.08, 0.77], [6.35, 4.74, 0.77], [2.29, 8.65, 2.89], [3.64, 6.3, 2.91], [6.35, 6.3, 2.89], [4.99, 8.65, 2.9], [2.28, 7.09, 5.04], [3.64, 4.75, 5.04], [6.34, 4.75, 5.06], [4.99, 7.1, 5.05], [3.63, 6.31, 7.19], [2.28, 8.66, 7.18], [4.98, 8.66, 7.2], [6.34, 6.32, 7.16], [2.28, 7.09, 9.3], [3.67, 4.76, 9.31], [6.33, 4.76, 9.29], [4.97, 7.09, 9.31], [3.62, 6.33, 11.46], [2.3, 8.6, 11.35], [4.98, 8.71, 11.37], [6.28, 6.31, 11.34], [0.94, 1.63, 11.66]], "top_of_the_easiest_route_A": [[2.74, 1.61, 21.24], [0.05, 0.05, 21.24], [0.04, 3.16, 21.24], [-1.76, 3.17, 21.89], [0.94, 1.61, 21.71], [3.65, 0.05, 21.92], [0.03, 6.3, 21.24], [-2.66, 4.74, 21.24], [-2.66, 7.84, 21.24], [-4.46, 7.85, 21.89], [-1.76, 6.29, 21.71], [0.94, 4.73, 21.92], [5.44, 6.3, 21.24], [2.75, 4.74, 21.24], [2.75, 7.84, 21.24], [0.94, 7.85, 21.89], [3.65, 6.29, 21.71], [6.35, 4.73, 21.92], [-0.41, 3.94, 23.75], [0.94, 1.61, 23.8], [3.64, 1.61, 23.75], [2.3, 3.95, 23.75], [-3.11, 8.63, 23.75], [-1.76, 6.29, 23.8], [0.94, 6.29, 23.75], [-0.4, 8.64, 23.75], [2.3, 8.63, 23.75], [3.65, 6.29, 23.8], [6.34, 6.29, 23.75], [5.0, 8.64, 23.75], [2.83, 1.62, 13.65], [-2.71, 4.75, 13.62], [0.1, 3.15, 13.8], [-1.73, 3.23, 14.32], [0.99, 1.57, 14.25], [3.65, 0.08, 14.38], [3.65, 0.07, 16.23], [-1.76, 3.21, 16.22], [0.96, 1.61, 16.19], [-0.85, 1.63, 16.78], [1.84, 0.07, 16.84], [1.84, 3.17, 16.8], [1.84, 3.17, 18.71], [-0.86, 1.62, 18.7], [1.84, 0.06, 18.72], [0.03, 0.04, 19.32], [0.03, 3.2, 19.32], [2.76, 1.62, 19.33], [0.1, 6.32, 13.64], [-5.4, 9.44, 13.62], [-2.69, 7.92, 13.55], [-4.45, 7.91, 14.28], [-1.76, 6.33, 14.18], [0.94, 4.74, 14.36], [0.94, 4.75, 16.23], [-4.46, 7.88, 16.18], [-1.77, 6.33, 16.14], [-3.55, 6.33, 16.8], [-0.87, 4.78, 16.81], [-0.89, 7.89, 16.78], [-0.88, 7.87, 18.7], [-3.56, 6.31, 18.71], [-0.87, 4.76, 18.71], [-2.68, 4.73, 19.33], [-2.67, 7.88, 19.33], [0.05, 6.31, 19.32], [5.39, 6.45, 13.7], [0.02, 9.37, 13.63], [2.71, 7.95, 13.67], [0.93, 7.88, 14.36], [3.6, 6.36, 14.28], [6.32, 4.8, 14.22], [6.32, 4.77, 16.16], [0.93, 7.88, 16.22], [3.62, 6.33, 16.19], [1.84, 6.32, 16.84], [4.54, 4.77, 16.8], [4.55, 7.87, 16.83], [4.55, 7.86, 18.72], [1.84, 6.31, 18.72], [4.54, 4.75, 18.7], [2.73, 4.73, 19.32], [2.74, 7.88, 19.33], [5.47, 6.3, 19.32], [0.95, 0.03, 0.77], [-0.42, 2.39, 0.76], [2.31, 2.39, 0.77], [3.65, 0.04, 0.78], [-0.4, 3.93, 2.92], [0.95, 1.59, 2.92], [3.65, 1.59, 2.9], [2.3, 3.94, 2.9], [-0.41, 2.36, 5.04], [0.95, 0.02, 5.05], [3.65, 0.02, 5.07], [2.31, 2.36, 5.07], [0.95, 1.59, 7.19], [-0.41, 3.91, 7.21], [2.32, 3.91, 7.2], [3.65, 1.59, 7.2], [-0.41, 2.32, 9.27], [0.95, 0.06, 9.29], [3.65, 0.02, 9.27], [2.26, 2.34, 9.35], [0.91, 1.63, 11.82], [2.31, 3.98, 11.34], [3.6, 1.53, 11.35], [-1.76, 4.71, 0.77], [-3.12, 7.07, 0.77], [-0.4, 7.07, 0.77], [0.94, 4.72, 0.77], [-3.11, 8.62, 2.92], [-1.76, 6.27, 2.92], [0.95, 6.27, 2.9], [-0.4, 8.62, 2.9], [-3.12, 7.05, 5.04], [-1.76, 4.69, 5.06], [0.95, 4.7, 5.07], [-0.4, 7.04, 5.07], [-1.77, 6.26, 7.18], [-3.1, 8.59, 7.21], [-0.39, 8.58, 7.17], [0.95, 6.26, 7.19], [-3.09, 7.06, 9.34], [-1.78, 4.7, 9.27], [0.94, 4.69, 9.27], [-0.45, 6.98, 9.33], [-1.87, 6.44, 11.66], [-2.18, 9.96, 11.79], [-0.25, 8.55, 11.31], [0.93, 6.29, 11.36], [3.65, 4.71, 0.77], [2.29, 7.07, 0.78], [5.01, 7.07, 0.77], [6.35, 4.72, 0.77], [2.3, 8.62, 2.9], [3.66, 6.27, 2.91], [6.36, 6.27, 2.91], [5.0, 8.62, 2.9], [2.3, 7.05, 5.05], [3.65, 4.7, 5.06], [6.36, 4.7, 5.06], [5.01, 7.04, 5.08], [3.67, 6.24, 7.22], [2.3, 8.6, 7.2], [5.0, 8.58, 7.21], [6.36, 6.24, 7.19], [2.32, 7.03, 9.3], [3.71, 4.69, 9.38], [6.36, 4.68, 9.3], [5.06, 6.97, 9.38], [3.56, 6.26, 11.49], [2.33, 8.57, 11.34], [4.92, 8.61, 11.39], [-0.51, 3.94, 11.43]]}, "run_times": ["search for forms and paths on the learned potential PET-OMAD, 13 runs (155 to 157 atoms): 1 to 130 s each on 8 vCPUs (AMD EPYC, AMD EPYC 9755, Intel Xeon).", "search for forms and paths on the learned potential PET-OMAD, 3 runs (155 to 157 atoms): 32 to 4,303 s each on 16 vCPUs (AMD EPYC, AMD EPYC 9755).", "force constants on the learned potential PET-OMAD, from which DFT's optimiser starts, 13 runs (155 to 157 atoms): 25 to 107 s each on 8 vCPUs (AMD EPYC, AMD EPYC 9755, Intel Xeon).", "r²SCAN relaxations of forms, paths and saddles in the DFT code, 15 runs (155 to 157 atoms): 14 to 133 s each on one H100.", "r²SCAN single point, with a search for lower electronic states, in the DFT code, 12 runs (155 to 157 atoms): 45 to 68 s each on one H100.", "PBEsol stresses of the perfect crystal, for its lattice, in the DFT code (2 atoms): 13 s on 16 vCPUs (AMD EPYC).", "PBEsol single point, with a search for lower electronic states, in the DFT code, 5 runs (155 to 157 atoms): 25 to 30 s each on one H100.", "RPBE stresses of the perfect crystal, for its lattice, in the DFT code (2 atoms): 13 s on 16 vCPUs (AMD EPYC).", "RPBE single point, with a search for lower electronic states, in the DFT code, 5 runs (155 to 157 atoms): 24 to 33 s each on one H100.", "r²SCAN single point, with a search for lower electronic states, in the DFT code (156 atoms): 41 s on one H200.", "PBEsol single point, with a search for lower electronic states, in the DFT code (156 atoms): 254 s on 16 vCPUs (AMD EPYC).", "RPBE single point, with a search for lower electronic states, in the DFT code (156 atoms): 266 s on 16 vCPUs (AMD EPYC).", "search for forms and paths on the learned potential PET-MAD, 7 runs (95 to 97 atoms): 2 to 3,198 s each on 8 vCPUs (AMD EPYC, Intel Xeon).", "r²SCAN relaxations of forms, paths and saddles in the DFT code, 8 runs (95 to 96 atoms): 200 to 786 s each on 8 vCPUs (AMD EPYC, AMD EPYC 9755).", "r²SCAN single point, with a search for lower electronic states, in the DFT code, 8 runs (95 to 96 atoms): 676 to 1,234 s each on 8 vCPUs (AMD EPYC, AMD EPYC 9755).", "PBEsol single point, with a search for lower electronic states, in the DFT code, 5 runs (95 to 96 atoms): 264 to 652 s each on 8 vCPUs (AMD EPYC, AMD EPYC 9755).", "RPBE single point, with a search for lower electronic states, in the DFT code, 5 runs (95 to 96 atoms): 291 to 638 s each on 8 vCPUs (AMD EPYC, AMD EPYC 9755)."]}